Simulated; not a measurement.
{"formula": "CoAl", "space_group": "Pm-3m", "property": "orbital make-up of the electronic states", "method": {"name": "r²SCAN, with Löwdin's projections of the states", "program": "our DFT code", "known_error": "In our tests on 61 crystals, our DFT code and VASP agreed within 0.05 eV on a centre and 1 point on a share nine times in ten, but another choice of orbitals often changes a share by 10 to 60% of itself, and typically moves a centre by 0.1 eV, or by 0.3 for an early metal's d and 0.7 for a metal's p."}, "notes": ["Our DFT code projects the states on free atoms' orbitals, made orthogonal by Löwdin's method, and our own script averages over energy, so counts and shares are approximate.", "A shell's centre is the mean energy of the middle 80% of its filled states, over all its element's atoms, and its marks are the means around their 10% and 90% points. Its count includes its share of the bonds, so a formally empty shell has one too.", "Energies are from the Fermi level, and states are counted down to −12 eV, or −17 for Al 3p. A shell may have gaps between its marks, so its centre is a mean and needn't be a level. Weight in a distant band can pull a mark far out, and the centre too.", "Densities of states are of both spins, and are converged to about 5%, except beside narrow peaks and in dips. Those at the Fermi level are averaged over about 0.1 eV, so beside a steep edge they take in its tail.", "The rest of the states lies in shells that aren't named, such as most elements' outer s, or in no orbital, as between the atoms. Most metals' empty p shells aren't projected on, so their neighbours' counts and shares take in part of that weight.", "The remaining notes are on the crystal's structure and ground state.", "r²SCAN can give a metal moments that are too large, or that the real one lacks, and can choose the wrong order."], "caution": "The crystal's structure or ground state is in some doubt; see the notes after the results.", "values": {"filled_shells": {"Co 3d": {"electrons_per_atom": 8.1, "centre_eV": -2.09, "lower_mark_eV": -4.1, "upper_mark_eV": -1.1}, "Al 3p": {"electrons_per_atom": 2.3, "centre_eV": -4.48, "lower_mark_eV": -8.4, "upper_mark_eV": -1.6}}, "states_at_the_fermi_level_per_eV_per_atom": 0.18, "mean_states_per_eV_per_atom_in_ranges_from_the_fermi_level": {"−1.5 to 0 eV": 0.94, "−0.3 to 0 eV": 0.18, "0 to 0.3 eV": 0.21, "0 to 1.5 eV": 0.47}, "shares_at_the_fermi_level_percent": {"Co 3d": 67, "Al 3p": 22, "the rest": 11}, "states_at_the_fermi_level_per_eV_per_atom_of_its_element": {"Co 3d": 0.24, "Al 3p": 0.08}}, "structure": {"cell": {"a": 2.834}, "sites": [["Co", "1a", 0, 0, 0], ["Al", "1b", 0.5, 0.5, 0.5]], "relaxed_in": "r²SCAN", "starting_structure": "a calculated one from the Materials Project"}, "ground_state": {"method": "r²SCAN", "program": "our DFT code", "energy_above_hull_meV_per_atom": 0, "magnetic_order": "antiferromagnetic"}, "notes_on_the_results": {"notes": ["Within 1.5 eV of the Fermi level the density of states, per eV and atom and averaged over about 0.1 eV, is highest (2.53) at the lower end of that range. Within 1.5 eV of the Fermi level it is lowest (0.18) at −0.05 eV.", "The remaining notes are on the crystal's structure and ground state.", "In its magnetic order, a distortion strains the crystal by up to 1.7%, which is averaged out in the structure that is given."]}, "run_times": {"this_property": ["Our DFT code, r²SCAN single point with density of states (4 atoms, 972 k-points, 6,647-point k-mesh for the density of states, spin-polarised): 14 s on 4 vCPUs (AMD EPYC)."]}}